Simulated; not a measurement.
{"formula": "Zn2Pt3O8", "space_group": "C2/m", "property": "Seebeck coefficient against doping and temperature", "of": {"carriers": "holes"}, "method": {"name": "Boltzmann equation at a constant relaxation time, on HSE06's bands with spin–orbit coupling, as our own script fitted them to its levels and r²SCAN's", "program": "The DFT code and BoltzTraP2 26.3.1", "known_error": "In our only tests with gaps over 1 eV in r²SCAN, on three oxides and TiCoSb, whose gaps reach 2.2 eV, it fell short of all 14 measured coefficients, typically by a third."}, "notes": ["BoltzTraP2 interpolated the bands from 314 k-points that symmetry leaves distinct, and misses further points near the edges by about 1 meV.", "Each mass is that of one parabolic band with as many holes and the same conductivity or Seebeck coefficient.", "The values without an axis are for grains of all orientations side by side. In so low a symmetry the axes are the conductivity's principal ones, which are found anew at each doping and temperature.", "While one sign of carrier conducts, the coefficient depends on how the relaxation time changes with energy, and not on its length. The second set of values has scattering in proportion to the density of states, which in doped crystals missed measurements by more, nearly always falling short, and sometimes had the wrong sign.", "Doping only moves the Fermi level in the static crystal's bands, which is crude at 10²¹ per cm³. Phonon drag and polarons are left out, and whether the crystal can be so doped or so heated isn't calculated.", "The remaining notes are on the crystal's structure and ground state.", "The gap of an oxide of Zn, Cd, In or tetravalent Sn in r²SCAN is often half the real one."], "caution": "Some of these results are doubtful; see the notes after them.", "values": {"net_doping_per_cm3": [1e+18, 1e+19, 1e+20, 1e+21], "seebeck_coefficient_microvolt_per_K": {"300 K": [603, 406, 222, 92], "600 K": [727, 529, 334, 160], "900 K": [788, 590, 393, 205]}, "seebeck_coefficient_with_scattering_by_density_of_states_microvolt_per_K": {"300 K": [517, 320, 132, 12], "600 K": [628, 430, 235, 70], "900 K": [700, 502, 305, 125]}, "seebeck_coefficient_by_axis_microvolt_per_K": {"best conducting": {"300 K": [593, 396, 210, 69], "600 K": [706, 508, 313, 141], "900 K": [775, 577, 380, 197]}, "second": {"300 K": [614, 418, 237, 110], "600 K": [749, 551, 356, 176], "900 K": [800, 602, 404, 211]}, "third": {"300 K": [614, 418, 237, 116], "600 K": [745, 547, 352, 173], "900 K": [797, 599, 401, 210]}}, "conductivity_over_relaxation_time_1e18_per_ohm_m_s": {"300 K": [0.014, 0.14, 1.3, 9.4], "600 K": [0.0091, 0.091, 0.89, 7.2], "900 K": [0.0066, 0.066, 0.65, 5.8]}, "conductivity_over_relaxation_time_by_axis_1e18_per_ohm_m_s": {"best conducting": {"300 K": [0.023, 0.23, 2.2, 13], "600 K": [0.013, 0.13, 1.3, 9.3], "900 K": [0.0087, 0.087, 0.85, 7.2]}, "second": {"300 K": [0.0095, 0.094, 0.91, 7.6], "600 K": [0.0072, 0.072, 0.71, 6.3], "900 K": [0.0057, 0.057, 0.56, 5.1]}, "third": {"300 K": [0.0095, 0.094, 0.91, 7.5], "600 K": [0.0071, 0.071, 0.7, 6.1], "900 K": [0.0055, 0.055, 0.54, 4.9]}}, "fermi_level_below_the_valence_band_top_eV": {"300 K": [-0.11, -0.05, 0.01, 0.11], "600 K": [-0.31, -0.19, -0.07, 0.07], "900 K": [-0.53, -0.35, -0.17, 0.02]}, "conductivity_mass_in_electron_masses": {"300 K": [2.0, 2.0, 2.1, 3.0], "600 K": [3.1, 3.1, 3.2, 3.9], "900 K": [4.3, 4.3, 4.3, 4.9]}, "seebeck_mass_in_electron_masses": {"300 K": [2.3, 2.3, 2.5, 3.3], "600 K": [3.1, 3.1, 3.1, 3.4], "900 K": [3.3, 3.3, 3.3, 3.3]}, "highest_power_factor_over_relaxation_time_1e10_W_per_m_K2_s": {"300 K": 8.8, "600 K": 19, "900 K": 24}, "doping_at_that_power_factor_per_cm3": {"300 K": 5e+20, "600 K": 1e+21, "900 K": 1e+21}, "seebeck_coefficient_at_that_power_factor_microvolt_per_K": {"300 K": 124, "600 K": 163, "900 K": 205}, "gap_of_these_bands_eV": 2.87}, "structure": {"cell": {"a": 9.559, "b": 6.022, "c": 5.319, "beta": 100.87}, "sites": [["Zn", "4i", 0.3056, 0, 0.9224], ["Pt", "2a", 0, 0, 0], ["Pt", "4h", 0, 0.2509, 0.5], ["O", "4i", 0.1049, 0, 0.3643], ["O", "4i", 0.3935, 0, 0.6225], ["O", "8j", 0.1224, 0.2273, 0.8569]], "relaxed_in": "r²SCAN", "starting_structure": "a calculated one from the Alexandria database"}, "ground_state": {"method": "r²SCAN", "program": "dft", "energy_above_hull_meV_per_atom": 40, "magnetic_order": "none"}, "notes_on_the_results": {"notes": ["The bands are r²SCAN's, corrected by a fit to HSE06's own levels at 43 k-points. Near the edges the fit misses a point that is left out of it by about 4 meV, on average.", "The bands have a gap of 2.87 eV, against a gap of 1.57 eV in r²SCAN with spin–orbit coupling.", "Within 0.3 eV of their top, the valence bands have maxima at the zone-boundary point k = (1, 0, 0) (one valley), at a point near k = (0.83, 0, 0.4) (2 valleys, 0.08 eV lower) and at a point near k = (1.03, 0, −0.19) (2 valleys, 0.29 eV lower). Here k is in the reciprocal axes of the conventional cell. Valleys with a barrier of under 15 meV between them count as one.", "The highest power factor is sought among the dopings of 10¹⁷ to 10²¹ per cm³ that give the coefficient the carriers' own sign, and leave the Fermi level within 0.5 eV of the gap. At 900 K it is still rising at one of those limits."]}, "run_times": {"this_property": ["r²SCAN+SOC single point with band energies, 8 runs (13 atoms, 64 k-points): from 8 s (bands at 4 k-points) to 30 s (bands at 89 k-points) on 16 vCPUs (Intel Xeon), summing to 2.6 min.", "Gaussian-process model of a hybrid's correction to the bands, 3 runs: 1 to 2 s each on 4 vCPUs (AMD EPYC), summing to 4 s.", "HSE06+SOC single point with band energies, 2 runs (13 atoms, 36 k-points, light settings): 70 s (bands at 18 k-points) and 2.3 min (bands at 12 k-points) on 16 vCPUs.", "BoltzTraP2, band interpolation and Boltzmann transport (13 atoms, 9 bands, 314 irreducible k-points): 9 s on 4 vCPUs (AMD EPYC).", "BoltzTraP2, band interpolation and search for valleys (13 atoms, 9 bands, 314 irreducible k-points): 6 s on 4 vCPUs (AMD EPYC).", "Together these used 98 vCPU-minutes."]}}